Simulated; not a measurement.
{"formula": "C20H12MnN2O4", "space_group": "C2/c", "property": "magnetic ordering temperature, exchange couplings and magnons", "method": {"name": "r²SCAN+rVV10 fit to collinear orders' energies, with a classical Monte Carlo", "program": "The DFT code and UppASD 6.0.2", "known_error": "On insulators in our tests, it came within a quarter of the measured ordering temperature for 8 of 17, and was mostly too high."}, "notes": ["These values belong to the calculated collinear order, which may well not be the real one, and another order would have others.", "The couplings are from the energies of collinear orders, with the relaxed crystal held. 11 runs were made, in cells of up to 156 atoms. The k-meshes have 8 to 18 points.", "The model leaves out anisotropy, which can hold a collinear order against a small gain.", "The Curie–Weiss temperature is much rougher than an ordering temperature, and can have the wrong sign where couplings compete.", "A coupling's neighbours are the number of such pairs that an atom of its first site has, on average.", "With the same couplings, quantum spins S would have mean-field and Curie–Weiss temperatures (S + 1)/S times as large as these classical ones.", "For Cr, Mn, Fe and Ni, r²SCAN's couplings are about 1.2 to 2.2 times too strong (judging by Alaei et al., arXiv:2504.15764). Classical spins order too low, which partly hides that in the temperature.", "The remaining notes are on the crystal's structure and ground state.", "Without a U, the gap in r²SCAN+rVV10 of a compound with moments on an open d shell can be several times too narrow.", "r²SCAN+rVV10 can choose the wrong magnetic order, or give one to a crystal that really has none."], "caution": "Some of these results are doubtful; see the notes after them.", "values": {"neel_temperature_K": null, "mean_field_temperature_K": null, "curie_weiss_temperature_K": -63, "model_keeps_the_order": false, "magnon_bandwidth_meV": null, "mean_spins_with_what_they_induce_μB": {"Mn": 5.0}, "chief_couplings": [{"pair": "Mn–Mn", "distance_Å": 4.69, "neighbours": 2, "spins": "opposed", "J_meV": -7.44}, {"pair": "Mn–Mn", "distance_Å": 10.03, "neighbours": 4, "spins": "parallel", "J_meV": -0.34}]}, "structure": {"cell": {"a": 17.295, "b": 10.152, "c": 9.158, "beta": 96.09}, "sites": [["N", "8f", 0.057, 0.2344, 0.3645], ["H", "8f", 0.0571, 0.3132, 0.8402], ["H", "8f", 0.1335, 0.1393, 0.515], ["H", "8f", 0.1566, 0.4398, 1.0037], ["H", "8f", 0.1833, 0.1549, 0.7709], ["H", "8f", 0.2037, 0.3432, 0.6041], ["H", "8f", 0.1937, 0.2115, 0.2335], ["Mn", "4e", 0, 0.0491, 0.25], ["C", "8f", 0.0317, 0.3515, 0.3076], ["C", "8f", 0.0317, 0.4059, 0.8006], ["C", "8f", 0.0646, 0.4733, 0.3574], ["C", "8f", 0.1084, 0.0996, 1.0057], ["C", "8f", 0.1163, 0.2344, 0.4687], ["C", "8f", 0.129, 0.4691, 0.4646], ["C", "8f", 0.155, 0.3493, 0.5198], ["C", "8f", 0.182, 0.1765, 1.0025], ["C", "8f", 0.2131, 0.1978, 0.8698], ["C", "8f", 0.2195, 0.2288, 0.1323], ["O", "8f", 0.0652, 0.0876, 0.8869], ["O", "8f", 0.0959, 0.0519, 0.1283]], "relaxed_in": "r²SCAN+rVV10", "starting_structure": "a measured one from the Crystallography Open Database"}, "ground_state": {"method": "r²SCAN+rVV10", "program": "dft", "energy_above_hull_meV_per_atom": 189, "magnetic_order": "antiferromagnetic"}, "notes_on_the_results": {"notes": ["They are fitted to E = −Σ J e·e over pairs of unit vectors, so a positive J favours parallel spins. There are 3 couplings, out to 10.0 Å, which take in those of longer bonds. Of the couplings, 1 is too small to tell from none, and taken as none. The fit misses the energies by 0.63 meV per spin, where those energies span 16 meV per spin. So large a misfit could hide weak couplings that matter, so the results are rough.", "All of one atom's couplings add up to: Mn +13.5 meV. In such a sum each counts as positive where it favours this order. In the model, parallel spins lie 15 meV per spin above this order, with the structure held.", "Cooled in UppASD, the model ends in another collinear order, 1.3 meV per spin below this order. That gain is 16.6% of the cooled state's energy. In that state the Mn–Mn pairs at 10.03 Å that are parallel in this order have a mean cosine of −1.00.", "In a classical Monte Carlo (UppASD) the cooled state orders at 23 K, against 63 K in mean field. Since that state isn't the collinear order that was calculated, neither of its temperatures is given as a value.", "The remaining notes are on the crystal's structure and ground state.", "Its volume ends 6% smaller than in the measured structure from which it began."]}, "run_times": {"this_property": ["r²SCAN+rVV10 single point, 11 runs (spin-polarised): from 16 s (78 atoms, 18 k-points) to 44 s (156 atoms, 12 k-points) on 16 vCPUs (AMD EPYC), summing to 5.6 min.", "UppASD, classical Heisenberg Monte Carlo temperature scan with the model's ground state (2 spins and 6 couplings per cell, supercells of some thousands of spins): 34 s on 16 vCPUs (AMD EPYC).", "Together these used 99 vCPU-minutes."]}}